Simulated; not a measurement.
{"formula": "Y2Ti2O7", "space_group": "Fd-3m", "property": "a U for most anions' p and metals' d shells, and the gap", "method": {"name": "ACBN0, starting from the crystal as relaxed in r²SCAN", "program": "Octopus 16.4; Quantum ESPRESSO 7.5", "run_in": "PBEsol+U by ACBN0", "as_run": ["Octopus calculated a U, less its J, for each shell below, from its own orbitals and occupations by ACBN0, self-consistently in PBEsol, without spin or spin–orbit coupling and with no atom moved."], "by_quantity": ["band gap: PBEsol with ACBN0's U's"], "in_general": "ACBN0 gives most anions' p shells and most metals' filled or filling d shells a U, from their Hartree–Fock energy, self-consistently in PBEsol without spin–orbit coupling. Its orbitals aren't orthogonalised, which can change gaps by 1 eV. A magnet starts from its ground state's order, and its orbitals' states aren't searched. On 67 crystals, four magnetic, our tests missed measured gaps by 0.5 eV on average, and by up to 2.4. Octopus calculates the U's and the bands, and Quantum ESPRESSO checks the gap with the same U's. Our own scripts read the gaps from them."}, "notes": ["Octopus calculated a U, less its J, for each shell below, from its own orbitals and occupations by ACBN0, self-consistently in PBEsol, without spin or spin–orbit coupling and with no atom moved.", "The band edges were sought on the k-mesh, and at the ground state's own edges and nearest valleys."], "structure": {"origin_choice": 2, "cell": {"a": 10.095}, "sites": [["Y", "16c", 0, 0, 0], ["Ti", "16d", 0.5, 0.5, 0.5], ["O", "8a", 0.125, 0.125, 0.125], ["O", "48f", 0.4204, 0.125, 0.125]], "relaxed_in": "r²SCAN", "starting_structure": "a measured one from the Crystallography Open Database"}, "values": {"band_gap_by_ACBN0_in_eV": 4.04, "mean_U_of_the_most_electronegative_anion's_p_shell_by_ACBN0_in_eV": 8.4}, "notes_on_the_results": {"notes": ["Hubbard U: Ti 3d 0.56, Y 4d 0.30, O1 2p 7.72 and O2 2p 8.54 eV. No other shell gets one. A state counts towards a U by its share on that shell, so the U is smaller, often by half, where the shell's band mixes with another.", "Band gap: those U's give 4.04 eV (Quantum ESPRESSO, which checks it, gives 4.06 eV). It is direct. In plain PBEsol, on the same structure, the gap is 2.86 eV."]}, "run_times": {"this_calculation": ["Octopus, PBEsol ACBN0 self-consistent DFT+U ground state with a second run without U (22 atoms, 2×2×2 k-mesh, 42×42×42 real-space grid): 39 min on 16 vCPUs (AMD EPYC)."]}}